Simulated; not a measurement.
{"formula": "Li2Pb2CuB4O10", "space_group": "C2/c", "property": "band gap", "method": {"name": "HSE06, without phonons or spin–orbit coupling, but for the values that name the coupling", "program": "dft", "known_error": "In our tests on nine magnetic oxides of copper, HSE06's gap was always wider than the measured one, by 1.4 eV on average."}, "notes": ["HSE06's band edges were sought on its k-mesh, at points where the ground state's bands lie at or near their edges, and where its own levels pointed to a narrower gap. So a place that symmetry doesn't fix is usually taken from those bands, and is only rough.", "Excitations within a partly filled d shell can absorb light far below this gap.", "That is with the moments along c, and is only an estimate, since a magnet's band edges may be other states in the two methods.", "Coordinates of k are in the reciprocal axes of the conventional cell.", "The remaining notes are on the crystal's structure and ground state.", "r²SCAN binds monovalent Cu in oxides too weakly against divalent Cu and the metal, by about 0.1 eV for each Cu atom in our test against measurement. So it makes Cu₂O unstable against CuO and Cu, though the real one is stable.", "r²SCAN can choose the wrong magnetic order, or give one to a crystal that really has none."], "caution": "The crystal's structure or ground state is in some doubt; see the notes after the results.", "values": {"band_gap_eV": 4.2, "gap_type": "indirect, but nearly direct", "valence_top_at": "near k = (0.49, 0.11, 0.12)", "conduction_bottom_at": "zone-boundary point k = (0.5, 0.5, −0.5)", "least_direct_gap_eV": 4.23, "least_direct_gap_at": "near k = (0.49, 0.11, 0.12)", "band_gap_with_spin_orbit_eV": 4.18, "sizes_of_the_largest_moments_within_atomic_spheres_μB": {"Cu": 0.75}}, "structure": {"cell": {"a": 16.764, "b": 4.816, "c": 13.904, "beta": 125.17}, "sites": [["Li", "8f", 0.1845, 0.1858, 0.1336], ["Pb", "8f", 0.0321, 0.1783, 0.6397], ["Cu", "4c", 0.25, 0.25, 0], ["B", "8f", 0.1256, 0.2918, 0.4795], ["B", "8f", 0.1514, 0.3166, 0.3179], ["O", "8f", 0.0833, 0.1208, 0.518], ["O", "8f", 0.1165, 0.1899, 0.3786], ["O", "8f", 0.1262, 0.1977, 0.2154], ["O", "8f", 0.1678, 0.4649, 0.03], ["O", "8f", 0.2027, 0.4429, 0.8549]], "relaxed_in": "r²SCAN", "starting_structure": "a calculated one from the Materials Project"}, "ground_state": {"method": "r²SCAN", "program": "dft", "energy_above_hull_meV_per_atom": 8, "band_gap_eV": 1.96, "band_gap_with_spin_orbit_eV": 1.95, "magnetic_order": "antiferromagnetic", "kind_of_order_is_decided_in_this_method": false}, "notes_on_the_results": {"notes": ["The gap with spin–orbit coupling is HSE06's, less the 0.02 eV that the coupling takes from the gap in r²SCAN on this structure.", "The remaining notes are on the crystal's structure and ground state.", "The magnetic order is undecided, since the lowest states are too close to rank with confidence.", "The gap depends on the order: in r²SCAN and on the same k-points, another state, with a net moment of 1.0 μB per formula unit, has a gap that is 0.12 eV narrower."]}, "run_times": {"this_property": ["HSE06 single point with band energies (38 atoms, 24 k-points, bands at 6 k-points, spin-polarised): 2.6 min on 16 vCPUs (AMD EPYC)."]}}